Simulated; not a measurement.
{"formula": "CeIr2Si2", "space_group": "I4/mmm", "property": "surface energy and work function", "of": {"face": "(0 0 1)", "termination": "half a plane of Ce, with Si at 1.26 Å beneath it as cut"}, "method": {"name": "r²SCAN on a slab", "program": "dft", "known_error": "In our r²SCAN tests on four faces of Fe and Ni, work functions were 0.25 to 1.0 eV too low, and Fe's mean surface energy matched measurement; other magnets' are untested."}, "notes": ["The slab was started in the crystal's magnetic order, and no other was tried at the face.", "Its f electrons can settle in other orbitals than the crystal's, which isn't checked directly. In our tests that moved a metal's surface energy by about 0.1 J/m², and made an oxide's far too high.", "The surface stress is rough: in our test on one face of a metal, it went from 0.8 to 1.9 N/m with the mesh and the thickness.", "The moments are sizes, for each element's outermost atoms, however deep those lie. Each is within a sphere whose radius is about 0.4 of its atom's shortest bond, so a change in that bond at the face changes the value by that alone.", "The cut leaves half of one plane on each side, and a face that ends in a whole plane can have very different values.", "The cut breaks 23.8 Ce–Ir (3.25 Å), 23.8 Ce–Si (3.16 Å) and 6.0 Si–Si (2.52 Å) bonds per nm², for the two new faces together.", "The slab is bare and stoichiometric. A learned potential (PET-OMat) chose its cut and starting positions, from which r²SCAN relaxed it. A reconstruction may have been missed, and no other thickness was tried.", "The values leave out spin–orbit coupling.", "The remaining notes are on the crystal's structure and ground state.", "r²SCAN leaves the 4f electron of trivalent Ce at the Fermi level, which can make an insulator a metal. A partly filled 4f shell has several states in r²SCAN, and a calculation can end in one that is up to 0.1 eV per atom above the lowest.", "r²SCAN can give a metal moments that are too large, or that the real one lacks, and can choose the wrong order."], "structure": {"cell": {"a": 4.098, "c": 10.125}, "sites": [["Ce", "2a", 0, 0, 0], ["Ir", "4d", 0, 0.5, 0.25], ["Si", "4e", 0, 0, 0.3753]], "relaxed_in": "r²SCAN", "starting_structure": "a measured one from the Crystallography Open Database", "slab": {"atoms": 60, "thickness_A": 15.2, "surface_cell": {"a": 8.2, "b": 9.16, "gamma": 63.4}}}, "values": {"surface_energy_J_per_m2": 1.59, "work_function_eV": 2.46, "tensile_surface_stress_averaged_over_directions_N_per_m": 0.7, "outer_atoms_move_out_from_slab_middle_A": {"Ce": -0.25}, "moment_within_spheres_of_topmost_atoms_μB": {"Ce": 0.99}, "their_moment_within_spheres_in_the_crystal_μB": {"Ce": 0.76}}, "ground_state": {"method": "r²SCAN", "program": "dft", "energy_above_hull_meV_per_atom": 0, "magnetic_order": "antiferromagnetic"}, "notes_on_the_results": {"notes": ["Another cut of this face gives 1.51 J/m², as the mean of its two sides."]}, "run_times": {"this_property": ["The learned potential PET-OMat, first guess at the structure, which DFT may not use (20 atoms): 9 s on 4 vCPUs (AMD EPYC).", "The learned potential PET-OMat, screening and relaxations of candidate slabs, 4 runs: from 46 s (at most 129 atoms, 3 faces) to 1.7 min (at most 96 atoms, 7 faces) on 16 vCPUs, summing to 4.8 min.", "r²SCAN relaxation in a fixed cell, 6 runs (spin-polarised, cell with vacuum): from 2.1 min (60 atoms, 20 k-points, 5 steps) to 8.6 min (40 atoms, 35 k-points, 5 steps) on 16 vCPUs, summing to 26 min.", "r²SCAN single point, 9 runs (spin-polarised): from 2.4 min (40 atoms, 49 k-points, cell with vacuum) to 35 min (60 atoms, 42 k-points, cell with vacuum) on 16 vCPUs, summing to 90 min.", "Together these used 32 vCPU-hours.", "These runs were for 6 cuts of its faces together."]}}